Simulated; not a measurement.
{"formula": "K3AcPu2O9", "space_group": "C2", "property": "relaxed structure and formation energy", "method": {"name": "r²SCAN+U (U = 1 eV on Pu)", "program": "dft", "known_error": "On 18 oxides and halides of Np and Pu in our tests, each left out of the fit of its elements' energies, it missed measured formation enthalpies by 0.04 eV per atom on average, but, partly against estimated enthalpies, it put some halides 0.05 to 0.27 too low."}, "notes": ["A learned potential took the relaxation's first steps, and DFT finished it. No distortion of lower symmetry was looked for, except any that an order of spins or orbitals brings, so the crystal may be unstable against one.", "The values with spin–orbit coupling rest on a further run, with no atom moved and the spins started along c. All the others leave it out.", "The hull is built from a list of measured and predicted phases of these elements, in the same method. Most of those were relaxed by a learned potential and then loosely by DFT, which in a few left the potential's cell as it was.", "The energies of the metals with a U, and of O₂, F₂ and Cl₂, each have a shift that is fitted to measured formation enthalpies.", "The density takes Pu's mass number as 244.", "A label such as K1 counts that element's sites, in the structure's order.", "The formation energy is relative to bcc K, fcc Ac, Pu's fitted energy and O₂'s fitted energy.", "Our list of phases has no other structure of this formula, so none was compared.", "The moments on plutonium are the spins alone, without the orbital moment, which opposes the spin and is usually as large or larger. The real moments on plutonium, and their order, may be quite different, or they may vanish.", "Actinium and plutonium have no stable isotopes, so this crystal is radioactive.", "The formation energy isn't corrected for spin–orbit coupling.", "In our tests on NpO₂ and PuO₂, the gap in r²SCAN+U was 0.9 to 1.4 eV too narrow (against the measured gaps in McCleskey et al., J. Appl. Phys. 113, 013515, 2013).", "With spin–orbit coupling a gap in r²SCAN+U is usually too narrow, so it needn't be nearer the real one than the gap without.", "r²SCAN+U can choose the wrong magnetic order, or give one to a crystal that really has none."], "caution": "Some of these results are doubtful; see the notes after them.", "structure": {"cell": {"a": 10.702, "b": 6.245, "c": 7.579, "beta": 90.04}, "sites": [["K", "2a", 0, 0, 0], ["K", "4c", 0.1632, 0.4992, 0.3299], ["Ac", "2b", 0, 0.0024, 0.5], ["Pu", "4c", 0.1659, 0.5064, 0.8447], ["O", "2a", 0, 0.4616, 0], ["O", "4c", 0.0835, 0.7582, 0.7086], ["O", "4c", 0.0976, 0.3079, 0.6747], ["O", "4c", 0.1782, 0.0401, 0.3018], ["O", "4c", 0.2376, 0.7064, 0.0188]], "relaxed_in": "r²SCAN+U (U = 1 eV on Pu)", "before_relaxation": {"source": "a calculated one from the Alexandria database", "space_group": "P-3m1", "cell": {"a": 6.207, "c": 7.723}, "sites": [["K", "1a", 0, 0, 0], ["K", "2d", "1/3", "2/3", 0.322], ["Ac", "1b", 0, 0, 0.5], ["Pu", "2d", "1/3", "2/3", 0.8456], ["O", "3e", 0.5, 0, 0], ["O", "6i", 0.1805, 0.8195, 0.6935]]}}, "values": {"formation_energy_eV_per_atom": -2.659, "energy_above_hull_meV_per_atom": 71, "band_gap_eV": 1.39, "gap_is_direct": false, "least_direct_gap_eV": 1.42, "density_g_per_cm3": 6.4, "volume_Å3_per_atom": 16.89, "magnetic_order": "antiferromagnetic", "kind_of_order_is_decided_in_this_method": true, "net_moment_μB_per_formula_unit": 0.0, "band_gap_with_spin_orbit_eV": 1.24, "dimensions_of_bonding": 3, "is_polar": true, "nearest_neighbours_Å": {"Pu–O": 1.93, "Ac–O": 2.37, "K–O": 2.81}, "neighbours": {"K1": "12 O at 2.82 to 3.36 Å [distorted KO₁₂ cuboctahedron]", "K2": "12 O at 2.81 to 3.40 Å [distorted KO₁₂ cuboctahedron]", "Ac": "6 O (2 at 2.37, 2 at 2.44 and 2 at 2.55 Å) [AcO₆ octahedron, angles 83 to 100°]", "Pu": "6 O at 1.93 to 2.38 Å [PuO₆ octahedron, uneven bonds]", "O1": "2 Pu at 2.15 Å (165° apart) and 4 K (1 at 2.88, 2 at 3.06 and 1 at 3.36 Å)", "O2, O3 and O4": "1 Pu at 1.93 to 2.08 Å, 1 Ac at 2.37 to 2.55 Å and 4 K at 2.82 to 3.40 Å", "O5": "2 Pu at 1.97 and 2.38 Å (164° apart) and 4 K at 2.81 to 3.39 Å"}, "shortest_distances_of_other_pairs_Å": {"K–Pu": 3.68, "K–Ac": 3.79}, "lowest_mixture_of_other_formulas": [{"formula": "K2PuO4", "space_group": "I4/mmm", "share_of_atoms": 0.583, "formation_energy_eV_per_atom": -2.456, "structure_is_from": "the Materials Project"}, {"formula": "Ac3PuO7", "space_group": "Cmcm", "share_of_atoms": 0.183, "formation_energy_eV_per_atom": -3.612, "structure_is_from": "Alexandria"}, {"formula": "K2Pu2O7", "space_group": "P-1", "share_of_atoms": 0.183, "formation_energy_eV_per_atom": -2.598, "structure_is_by_analogy": true}, {"formula": "Ac2O2(O2)", "space_group": "C2/m", "share_of_atoms": 0.05, "formation_energy_eV_per_atom": -3.186, "structure_is_by_analogy": true}], "energy_above_that_mixture_meV_per_atom": 71}, "notes_on_the_results": {"notes": ["The crystal's relaxation began in space group P-3m1 with 15 atoms in the primitive cell, and didn't keep that symmetry.", "Through its 6 O, Ac shares corners with 6 Pu. Through its 6 O, Pu shares corners with 3 Ac and 3 Pu (Pu–O–Pu 164 to 165°). That count leaves out K.", "Occupations of the f shells' natural orbitals, out of 1 for each spin, with U = 1 eV on Pu: Pu, majority 0.99, 0.98, 0.56, 0.43, 0.28, 0.23, 0.19 and minority 0.34, 0.25, 0.20, 0.15, 0.14, 0.09, 0.00. These 5f orbitals are found without spin–orbit coupling, which would mix them, so the real states are combinations of them.", "The electrons with a U may settle in several states, and this is the lowest that a search found in this cell. The orbitals with a U have less symmetry than the starting structure, and the atoms were free to follow. An order of f orbitals can distort a crystal far more here than it really does.", "The band gap is indirect, from the zone-boundary point k = (1, 0, −0.5) to the zone-boundary point k = (0.5, 0.5, −0.5). The least direct gap lies at the zone-boundary point k = (0.5, 0.5, 0). Here k is in the reciprocal axes of the conventional cell."]}, "run_times": {"relaxation_and_ground_state": ["The learned potential PET-OMat, first guess at the structure, which DFT may not use (15 atoms): 12 s on 4 vCPUs (Intel Xeon).", "r²SCAN+U single point, 13 runs (15 atoms): from 21 s (36 k-points, light settings) to 2.9 min (36 k-points, spin-polarised, light settings) on 4 vCPUs (Intel Xeon), summing to 19 min.", "r²SCAN+U single point, 10 runs (spin-polarised): from 12 s (15 atoms, 36 k-points) to 3.2 min (15 atoms, 144 k-points) on 16 vCPUs, summing to 8.5 min.", "r²SCAN+U search for the lowest filling of the orbitals, 3 runs (15 atoms, spin-polarised, light settings): from 66 s (16 k-points) to 5.7 min (18 k-points) on 4 vCPUs (Intel Xeon), summing to 8.3 min.", "r²SCAN+U relaxation, 2 runs (15 atoms, spin-polarised): 60 s (36 k-points, 8 steps) and 10 min (100 k-points, 19 steps) on 16 vCPUs.", "r²SCAN+U single point with band energies, 3 runs (15 atoms, spin-polarised): from 48 s (36 k-points, bands at 20 k-points) to 2.6 min (144 k-points, bands at 93 k-points) on 16 vCPUs, summing to 4.4 min.", "r²SCAN+U+SOC single point with band energies, 2 runs (15 atoms, 36 k-points): 2.3 min (bands at 20 k-points) and 8.4 min (with a search for the band edges over many further k-points) on 16 vCPUs.", "Together these used 11 vCPU-hours."]}}